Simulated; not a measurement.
{"formula": "MgAl", "space_group": "Cmcm", "property": "orbital make-up of the electronic states", "method": {"name": "r²SCAN, with Löwdin's projections of the states", "program": "our DFT code", "known_error": "In our tests on 61 crystals, our DFT code and VASP agreed within 0.05 eV on a centre and 1 point on a share nine times in ten, but another choice of orbitals often changes a share by 10 to 60% of itself, and typically moves a centre by 0.1 eV, or by 0.3 for an early metal's d and 0.7 for a metal's p."}, "notes": ["Our DFT code projects the states on free atoms' orbitals, made orthogonal by Löwdin's method, and our own script averages over energy, so counts and shares are approximate.", "A shell's centre is the mean energy of the middle 80% of its filled states, over all its element's atoms, and its marks are the means around their 10% and 90% points. Its count includes its share of the bonds, so a formally empty shell has one too.", "Energies are from the Fermi level, and states are counted down to −17 eV. A shell may have gaps between its marks, so its centre is a mean and needn't be a level. Weight in a distant band can pull a mark far out, and the centre too.", "Densities of states are of both spins, and are converged to about 5%, except beside narrow peaks and in dips. Those at the Fermi level are averaged over about 0.1 eV, so beside a steep edge they take in its tail."], "caution": "Some of these results are doubtful; see the notes after them.", "values": {"filled_shells": {"Al 3p": {"electrons_per_atom": 2.8, "centre_eV": -3.23, "lower_mark_eV": -6.8, "upper_mark_eV": -0.6}}, "states_at_the_fermi_level_per_eV_per_atom": 0.37, "mean_states_per_eV_per_atom_in_ranges_from_the_fermi_level": {"−1.5 to 0 eV": 0.37, "−0.3 to 0 eV": 0.37, "0 to 0.3 eV": 0.36, "0 to 1.5 eV": 0.39}, "shares_at_the_fermi_level_percent": {"Al 3p": 58, "the rest": 42}, "states_at_the_fermi_level_per_eV_per_atom_of_its_element": {"Al 3p": 0.43}}, "structure": {"cell": {"a": 3.051, "b": 10.993, "c": 4.598}, "sites": [["Mg", "4c", 0, 0.1688, 0.25], ["Al", "4c", 0, 0.4334, 0.25]], "relaxed_in": "r²SCAN", "starting_structure": "a calculated one from the Alexandria database"}, "ground_state": {"method": "r²SCAN", "program": "our DFT code", "energy_above_hull_meV_per_atom": 39, "magnetic_order": "none"}, "notes_on_the_results": {"notes": ["Within 1.5 eV of the Fermi level the density of states, per eV and atom and averaged over about 0.1 eV, is highest (0.43) at −0.50 eV. Within 1.5 eV of the Fermi level it is lowest (0.34) at −1.35 eV.", "The rest of the states lies in shells that aren't named, such as most elements' outer s, or in no orbital, as between the atoms. At the Fermi level it is so large that the named shells are a poor description. Most metals' empty p shells aren't projected on, so their neighbours' counts and shares take in part of that weight.", "The remaining notes are on the crystal's structure and ground state.", "Another structure of this formula, one from the Materials Project in space group P4/mmm, lies 15 meV per atom below the crystal."]}, "run_times": {"this_property": ["Our DFT code, r²SCAN single point with density of states (4 atoms, 1,152 k-points, 6,776-point k-mesh for the density of states): 9 s on 16 vCPUs (AMD EPYC)."]}}